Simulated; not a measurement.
{"formula": "PbS", "space_group": "Fm-3m", "property": "a dopant's or impurity's charge states, levels and formation energy", "of": {"defect": "Gd on Pb's site"}, "series": ["Guests on Pb's site in PbS (Fm-3m)", "Gd on Pb's site in different crystals"], "results": {"r²SCAN+rVV10": {"method": {"name": "r²SCAN+rVV10 supercell at one k-point, searched from several starting structures in PBEsol, corrected for its size, and set against HSE06's band edges, with the energies of the states that are stable or nearly so from a larger supercell of 128 atoms at four k-points, with the 4f electrons of Gd held in the core, as many as Gd³⁺ has", "program": "VASP 6.6.1 for the supercells and the alignment of the band edges, and our DFT code for the host's permittivities, gap in HSE06 and competing phases, with our own scripts for the search, the relaxations and the size correction", "known_error": "As it's run here, 16 levels of single donors were 0.12 eV from measured ones on average, or 39% of their mean depth. It gave no value for 4 more, which may be the harder ones. For impurities of all sorts it missed our pass mark in Ge, since it lacked over a fifth of the levels and it often mistook the change from one guest to another: 29 levels were 24% of the gap off on average, and mostly too high. The tests of the method as it's run here weren't blind: the calculation, and our rules for which values count, were refined after results on those cases had been seen, though nothing was fitted to them. With earlier builds and no larger supercell, a blind test missed our pass mark on 20 donors, whose depths were 0.15 eV from measured ones on average (75% of the mean depth). Any level at which the 4f shell of Gd gains or loses an electron is missing, and so is any charge that needs one. Formation energies were checked only for 8 interstitial 3d metals in Si, and were 0.43 eV (16%) from measured ones on average, and mostly too low.", "formation_energies": "They are VASP's, all raised by 0.07 eV, which is our DFT code's difference from it on single points at a charge of +1, each with its own elements. That is because VASP's PAW files here are lighter."}, "values": {"host_band_gap_in_HSE06_eV": 0.8, "stable_charges": [1, 0], "further_charges_may_be_stable": true, "transition_levels": [{"charges": "+1/0", "rests_on": "a hydrogen-like model with r²SCAN's band mass", "above_valence_band_eV": 0.8, "below_conduction_band_eV": 0.0, "kind": "shallow donor"}], "formation_energy_with_fermi_level_at_valence_band_top_eV": {"+1": -0.59, "0": 0.22}, "formation_energy_with_fermi_level_in_mid_gap_eV": -0.18, "growth_for_these_energies": {"favours_the_defect": "most", "chemical_potentials_from_elements_at_0_K_eV": {"Gd": -4.04, "Pb": 0.0}, "in_equilibrium_with": ["elemental Pb", "solid Gd₂S₃ from the Materials Project"]}}, "bader_charges": {"method": "Bader's partition of r²SCAN+rVV10's density in our DFT code, on VASP's structures and spins, in units of e. They are usually much smaller than formal charges.", "by_the_cell's_charge": {"+1": {"guest": 1.94, "atom_that_it_replaces": 1.06, "nearest_neighbours": [{"element": "S", "count": 6, "mean_charge": -1.13, "in_the_perfect_crystal": -1.06}]}}}, "second_code": {"method": "Our DFT code repeated the stable states in r²SCAN+rVV10 as single points on VASP's structures and spins, with its own PAW files and its own energies of the elements. It then searched each for a lower electronic state, with the spin free and the atoms held. The structures, the band edges, any change in a larger supercell and any hydrogen-like estimate are taken from the first calculation, so those aren't checked.", "formation_energy_from_the_elements_in_mid_gap": {"VASP_eV": -4.29, "dft_eV": -4.22, "difference_as_percent": 1.6}, "search_by_charge": {"+1": "It found no state more than 0.05 eV lower."}}}, "HSE06": {"method": {"name": "HSE06 supercell at one k-point, with the atoms relaxed from where r²SCAN+rVV10 left them after a search in PBEsol, and corrected for its size, with r²SCAN+rVV10's changes of energy in a larger supercell of 128 atoms at four k-points, with the 4f electrons of Gd held in the core, as many as Gd³⁺ has", "program": "Our DFT code, after the semilocal runs in VASP 6.6.1, with our own scripts for the search, the relaxations and the size correction", "known_error": "As it's run here, 19 levels of single donors were 0.10 eV from measured ones on average, or 32% of their mean depth. It gave no value for 1 more, which may be the harder ones. For impurities of all sorts it missed our pass mark in Ge, since it lacked over a fifth of the levels and it often mistook the change from one guest to another: 30 levels were 24% of the gap off on average, and mostly too high. The tests of the method as it's run here weren't blind: the calculation, and our rules for which values count, were refined after results on those cases had been seen, though nothing was fitted to them. With an earlier build of VASP, no larger supercell and the atoms held, a blind test missed our pass mark on 20 donors, whose depths were 0.13 eV from measured ones on average (59% of the mean depth). Any level at which the 4f shell of Gd gains or loses an electron is missing, and so is any charge that needs one."}, "values": {"host_band_gap_eV": 0.8, "stable_charges": [1, 0], "further_charges_may_be_stable": true, "transition_levels": [{"charges": "+1/0", "rests_on": "a hydrogen-like model with r²SCAN's band mass", "above_valence_band_eV": 0.8, "below_conduction_band_eV": 0.0, "kind": "shallow donor"}]}}, "DD-RSH-CAM": {"method": {"name": "DD-RSH-CAM supercell at one k-point, with the atoms relaxed from where r²SCAN+rVV10 left them after a search in PBEsol, and corrected for its size, with r²SCAN+rVV10's changes of energy in a larger supercell of 128 atoms at four k-points, with the 4f electrons of Gd held in the core, as many as Gd³⁺ has", "program": "Our DFT code, after the semilocal runs in VASP 6.6.1, with our own scripts for the search, the relaxations and the size correction", "known_error": "As it's run here, 20 levels of single donors were 0.15 eV from measured ones on average, or 50% of their mean depth, and mostly too deep. For impurities of all sorts it missed our pass mark in Ge, since it lacked over a fifth of the levels and it often mistook the change from one guest to another: 30 levels were 23% of the gap off on average, and mostly too high. The tests of the method as it's run here weren't blind: the calculation, and our rules for which values count, were refined after results on those cases had been seen, though nothing was fitted to them. With an earlier build of VASP, no larger supercell and the atoms held, a blind test missed our pass mark on 17 donors, whose depths were 0.19 eV from measured ones on average (79% of the mean depth). Any level at which the 4f shell of Gd gains or loses an electron is missing, and so is any charge that needs one."}, "values": {"host_band_gap_eV": 0.59, "stable_charges": [1, 0], "further_charges_may_be_stable": true, "transition_levels": [{"charges": "+1/0", "rests_on": "a hydrogen-like model with r²SCAN's band mass", "above_valence_band_eV": 0.59, "below_conduction_band_eV": 0.0, "kind": "shallow donor"}]}}}, "agreement": "The functionals r²SCAN+rVV10, HSE06 and DD-RSH-CAM agree that this defect can turn positive (a donor level), and that it is stable at a charge of +1 and 0. A level counts here however deep it is, and needn't dope the crystal. Further charges may be stable in each. The one level that can be compared is (+1/0): r²SCAN+rVV10, HSE06 and DD-RSH-CAM make it shallow by the same hydrogen-like model, and differ by under 1% of the gap. These results aren't independent: the hybrids start from r²SCAN+rVV10's structures and spins, or from each other's, and try no other charge, and r²SCAN+rVV10 takes HSE06's band edges.", "formation_energy_from_the_elements_in_mid_gap": {"about": "The guest comes from its element at 0 K, and any atom that it replaces returns to its own, so no compound limits their chemical potentials. The Fermi level is in the middle of HSE06's gap, and each method has its own lowest charge there. The elements have r²SCAN's structures and magnetic orders in each method, but for weak moments and moves worth under 0.05 eV, and any change that r²SCAN found in a larger supercell is added in each. Unless it's noted otherwise, the r²SCAN and rev-vdW-DF2 values are VASP's, shifted by our DFT code's difference from it on single points in r²SCAN. The HSE06 value comes from the same code and supercells as its levels, with no dispersion forces. The rev-vdW-DF2 value comes from single points in VASP on r²SCAN's structures and spins, at each charge within 0.5 eV of the lowest in r²SCAN. HSE06's and rev-vdW-DF2's formation energies haven't been checked against measurements. The 4f electrons of Gd are held in the core, in the metal too, which may move all these values alike by some tenths of an eV.", "r²SCAN+rVV10": {"program": "VASP, shifted towards our DFT code", "charge": 1, "energy_eV": -4.22}, "HSE06": {"program": "our DFT code", "charge": 1, "energy_eV": -4.36, "by_charge_with_fermi_level_at_valence_band_top_eV": {"+1": -4.76}}, "rev-vdW-DF2": {"program": "VASP, shifted towards our DFT code", "charge": 1, "energy_eV": -3.79}, "agreement": {"on_the_sign": "they agree", "spread_eV": 0.57, "spread_as_percent_of_the_mean_size": 14}}, "explaining_quantities": {"about": "These are for the first supercell, and the charges that came out stable, except those whose energy is only an estimate. Each functional relaxes from the last one's structure, and stops once it's predicted to gain under 8 meV more (16 in r²SCAN, after its first step), so distances may be a few hundredths of an Å off its own minimum, or still the last one's. One k-point can split bonds that should be equal, by as much as 6% for a soft centre in a narrow gap, and so a splitting of that size doesn't show a real distortion. A guest's move off its site may be false too. Orbitals are Kohn–Sham ones at the supercell's one k-point, which misses the band edges, and count from that functional's own valence-band top with no correction for the cell's charge, so they aren't transition levels. The nearest atoms needn't all be bonded.", "host_band_edges_on_r²SCAN+rVV10's_structure_with_the_mean_potentials_aligned": {"r²SCAN+rVV10": {"valence_band_top_eV": 0.0, "conduction_band_bottom_eV": 0.6}, "HSE06": {"valence_band_top_eV": -0.15, "conduction_band_bottom_eV": 0.66}}, "host_static_permittivity_in_r²SCAN_principal_values": [217.1, 217.1, 217.1], "r²SCAN+rVV10": {"moments_and_shares": "within VASP's atomic spheres", "nearest_atoms_of_the_replaced_atom_Å": {"S": [2.97, 2.97, 2.97, 2.97, 2.97, 2.97]}, "by_charge": {"+1": {"no_atom_moved_in_this_functional": true, "nearest_atoms_Å": {"S": [2.78, 2.79, 2.8, 2.81, 2.81, 2.81]}, "guest_off_its_site_Å": 0.0, "largest_move_of_a_host_atom_Å": 0.19, "the_cell's_moment_μB": 0, "highest_filled_orbital": {"eV": -0.43, "percent_on_the_guest": 1}, "lowest_empty_orbital": {"eV": 0.96, "percent_on_the_guest": 1}}}}, "HSE06": {"moments_and_shares": "Hirshfeld's and Voronoi's, in our DFT code", "nearest_atoms_of_the_replaced_atom_Å": {"S": [2.97, 2.97, 2.97, 2.97, 2.97, 2.97]}, "by_charge": {"+1": {"nearest_atoms_Å": {"S": [2.81, 2.81, 2.83, 2.82, 2.83, 2.83]}, "guest_off_its_site_Å": 0.01, "largest_move_of_a_host_atom_Å": 0.16, "the_cell's_moment_μB": 0, "highest_filled_orbital": {"eV": -0.48, "percent_on_the_guest": 1}, "lowest_empty_orbital": {"eV": 1.2, "percent_on_the_guest": 0}}}}, "DD-RSH-CAM": {"moments_and_shares": "Hirshfeld's and Voronoi's, in our DFT code", "nearest_atoms_of_the_replaced_atom_Å": {"S": [2.97, 2.97, 2.97, 2.97, 2.97, 2.97]}, "by_charge": {"+1": {"nearest_atoms_Å": {"S": [2.8, 2.8, 2.82, 2.82, 2.82, 2.82]}, "guest_off_its_site_Å": 0.0, "largest_move_of_a_host_atom_Å": 0.18, "the_cell's_moment_μB": 0, "highest_filled_orbital": {"eV": -0.51, "percent_on_the_guest": 1}, "lowest_empty_orbital": {"eV": 1.0, "percent_on_the_guest": 0}}}}}, "structure": {"host": {"relaxed_in": "r²SCAN+rVV10", "relaxed_by": "our DFT code", "cell": {"a": 5.942}, "sites": [["Pb", "4a", 0, 0, 0], ["S", "4b", 0.5, 0.5, 0.5]], "starting_structure": "a measured one from the Crystallography Open Database"}, "defect_in_r²SCAN+rVV10": {"supercell_vectors_Å": [[8.913, 0.0, -8.913], [0.0, 8.913, -8.913], [8.913, 8.913, 0.0]], "the_16_nearest_atoms_from_the_guest_by_charge_Å": {"+1": [["S", 0.0, 2.78, 0.0], ["S", 0.0, -2.79, 0.0], ["S", -2.8, 0.01, 0.01], ["S", -0.01, 0.0, 2.81], ["S", 2.81, 0.0, -0.01], ["S", 0.01, 0.0, -2.81], ["Pb", -2.96, -2.97, 0.01], ["Pb", 0.01, -2.98, -2.96], ["Pb", 2.96, 2.98, 0.0], ["Pb", -2.97, 2.98, 0.0], ["Pb", 0.0, 2.98, 2.97], ["Pb", 0.0, -2.97, 2.98], ["Pb", 0.0, 2.98, -2.97], ["Pb", 2.98, -2.98, 0.01], ["Pb", -2.98, 0.0, 2.98], ["Pb", 2.99, 0.01, -2.98]]}}}, "notes": {"on all the methods": ["Charges from +1 to −1 were calculated, in a supercell of 54 atoms whose images lie 12.6 Å apart. There, at one mean-value k-point, away from Γ, VASP relaxed 13 defect structures with PBEsol, and then, with r²SCAN+rVV10, the best at each charge that the defect held. A relaxation stops, often at its first step in the second functional, once it is predicted to gain under 4 meV more in the first or 8 meV in the second (16 after its first step), and that gain is counted. One that runs out of steps may have up to 50 meV left. The size correction (after Kumagai and Oba) uses a static permittivity of over 200. Of the structures in PBEsol, 4 began from random distortions, at a charge of +1. Where PBEsol left other forms near the best there, the lowest few were relaxed in r²SCAN+rVV10 too. That stage found no clearly lower state that is counted.", "The 4f electrons of Gd are held in the core, so any band edge, level or trapping that they would bring is left out. At a charge of −1 the extra electrons spread widely from each of the search's usual starting structures that settled in PBEsol, whose conduction band lies too low. So three distorted starting structures were relaxed again at a k-point where that band lies 1.00 eV higher. None gave a settled structure with those electrons localised in the gap. A DX centre isn't ruled out.", "Only the nearest neighbours are listed, so longer bonds may be left out.", "Every value leaves out spin–orbit coupling, which in r²SCAN+rVV10 narrows the host's gap by 0.48 eV (82%).", "The host was relaxed with its symmetry kept. On a coarser k-mesh that both codes took, VASP's gap with the supercell's PAW files differs from our DFT code's in HSE06 by +0.011 eV (+1.4%), and in DD-RSH-CAM by +0.051 eV (+8.7%). The conduction-band bottom is set by our DFT code's gap, so depths below it from VASP's cells would change by as much against VASP's own.", "DD-RSH-CAM's share of exact exchange comes from the electronic permittivity in r²SCAN, and wasn't made self-consistent. Fitted to the screening in the random-phase approximation on r²SCAN's bands, its inverse range is 1.22 Å⁻¹.", "Spin–orbit coupling closes the host's gap in r²SCAN, or nearly does, and may invert its bands, so that gap's change may understate how far the edges move.", "The search can still miss a lower structure. In 91 settled defects of a random sample, twelve further random starting structures at each charge that they held lowered the least energy at some Fermi level by over 0.1 eV in 11, in r²SCAN's first supercell. The median of those falls was 0.4 eV (17% of the gap), and the largest 1.9 eV. Counting unstable charges too, 27 of 424 states fell by over 0.1 eV. This record's values include no such further random structures.", "To scale any error here, 0.1 eV is 12% of this crystal's gap in HSE06. The tests and other runs of ours that the methods' notes cite mostly used earlier builds of the programs."], "on r²SCAN+rVV10": ["Aligned by the mean electrostatic potential, HSE06's valence-band top lies 0.15 eV below r²SCAN+rVV10's, and its conduction-band bottom 0.06 eV above r²SCAN+rVV10's, whose gap is 0.60 eV with the supercell's settings. Unless it is said below, a deep level stays put while those edges move, so its depth changes by that edge's shift.", "With r²SCAN+rVV10, VASP also relaxed the states that are stable or nearly so in a larger supercell, of 128 atoms whose images lie 16.8 Å apart, and corrected them likewise. That changed their energies by +0.10 eV at +1. In that cell they and the perfect crystal were last relaxed with four k-points in place of one, which by itself changed their energies by up to 0.03 eV. The results include those changes, while the structures are the first cell's. Any other charge takes the change of the nearest one that was repeated. Counting from the valence-band top, the first cell alone gave (+1/0) shallow, under 0.01 eV from the conduction-band bottom by a hydrogen-like model. A still larger cell might move the formation energy by up to as much again, either way.", "The level (+1/0) is shallow: no deeper state of its electron was found by a search that began in PBEsol, and a hydrogen-like model with a calculated band mass of 0.19 free-electron masses binds it by under 0.01 eV.", "At a charge of +1, it has 6 S at 2.78 to 2.81 Å, where Pb had 6 S at 2.97 Å.", "With the Fermi level less than 0.59 eV above the valence-band top its energy is below zero, so it would form until it had pushed the Fermi level back.", "The chemical potentials rest on energies at 0 K in r²SCAN+rVV10, by our DFT code, of the elements, the host and any competing phases, each relaxed within its symmetry and searched for lower magnetic states in small cells. Those phases were picked from lists of known and predicted crystals by earlier calculations and learned potentials' estimates, so one may have been missed. Unmeasured cells that seem to be only the host with a little of the guest weren't counted.", "In our DFT code's runs too the 4f electrons of Gd were held in the core, which can put a potential that is counted from the metal some tenths of an eV off."], "on HSE06": ["Our DFT code then relaxed the perfect cell and two of the defect's structures in HSE06, on the same lattice but without dispersion forces. The perfect cell's atoms hardly moved. The valence-band top is the perfect cell's highest level, moved by HSE06's step from its k-point to the true top, and the gap of 0.8 eV is HSE06's by our DFT code.", "At each structure's end our DFT code searched for a lower electronic state, with the net spin free. The atoms were held in that search, so it can miss a state that is lower only once they have moved. For the states that count it found none more than 0.03 eV lower.", "With r²SCAN+rVV10, VASP also relaxed the states that are stable or nearly so in a larger supercell, of 128 atoms whose images lie 16.8 Å apart, and corrected them likewise. That changed their energies by +0.10 eV at +1. In that cell they and the perfect crystal were last relaxed with four k-points in place of one, which by itself changed their energies by up to 0.03 eV. HSE06 wasn't run in that cell, and its energies at those charges are given the same changes. Any other charge takes the change of the nearest one that was repeated.", "As the Fermi level rises through the gap, the defect's charge goes from +1 to 0. (+1/0) is shallow: no deeper state of its electron was found, and a hydrogen-like model with a calculated band mass of 0.19 free-electron masses binds it by under 0.01 eV. No negative state was found to be stable in the gap.", "Counting from the valence-band top, the study from r²SCAN+rVV10's energies, in the same gap, has (+1/0) shallow, under 0.01 eV from the conduction-band bottom by a hydrogen-like model.", "At a charge of +1, it has 6 S at 2.82 Å, where Pb had 6 S at 2.97 Å.", "In HSE06 some of the charge is in a band at a charge of 0, so that state is left out.", "The defect's own relaxation in HSE06 gained 0.00 eV at +1.", "These further numbers aren't settled. A state at a charge of 0 isn't counted, since some of the charge is in a band. If it is counted, then by HSE06's own states, at +1 and 0, (+1/0) lies 0.27 eV inside the conduction band. The energy of so spread an electron depends on the cell. At its one k-point, the perfect crystal's lowest empty level lies 0.35 eV above the conduction-band bottom, and the electron gains up to 0.09 eV by exchange with itself.", "A shallow level's depth isn't the hybrid's own, since the model takes the mass and permittivity that the study in r²SCAN used."], "on DD-RSH-CAM": ["Our DFT code then relaxed the perfect cell and two of the defect's structures in DD-RSH-CAM, on the same lattice but without dispersion forces. The perfect cell's atoms hardly moved. The valence-band top is the perfect cell's highest level, moved by DD-RSH-CAM's step from its k-point to the true top, and the gap of 0.6 eV is DD-RSH-CAM's by our DFT code. DD-RSH-CAM's share of exact exchange falls from 100% at short range to 7% at long range, which is the inverse of the crystal's electronic permittivity, and is half way between at 0.4 Å.", "At each structure's end our DFT code searched for a lower electronic state, with the net spin free. The atoms were held in that search, so it can miss a state that is lower only once they have moved. For the states that count it found none more than 0.03 eV lower.", "With r²SCAN+rVV10, VASP also relaxed the states that are stable or nearly so in a larger supercell, of 128 atoms whose images lie 16.8 Å apart, and corrected them likewise. That changed their energies by +0.10 eV at +1. In that cell they and the perfect crystal were last relaxed with four k-points in place of one, which by itself changed their energies by up to 0.03 eV. DD-RSH-CAM wasn't run in that cell, and its energies at those charges are given the same changes. Any other charge takes the change of the nearest one that was repeated.", "As the Fermi level rises through the gap, the defect's charge goes from +1 to 0. (+1/0) is shallow: no deeper state of its electron was found, and a hydrogen-like model with a calculated band mass of 0.19 free-electron masses binds it by under 0.01 eV. No negative state was found to be stable in the gap.", "Counting from the valence-band top, the study from r²SCAN+rVV10's energies, in HSE06's gap of 0.8 eV, has (+1/0) shallow, under 0.01 eV from the conduction-band bottom by a hydrogen-like model.", "At a charge of +1, it has 6 S at 2.81 Å, where Pb had 6 S at 2.97 Å.", "In DD-RSH-CAM some of the charge is in a band at a charge of 0, so that state is left out.", "The defect's own relaxation in DD-RSH-CAM gained 0.00 eV at +1.", "These further numbers aren't settled. A state at a charge of 0 isn't counted, since some of the charge is in a band. If it is counted, then by DD-RSH-CAM's own states, at +1 and 0, (+1/0) lies 0.27 eV inside the conduction band. The energy of so spread an electron depends on the cell. At its one k-point, the perfect crystal's lowest empty level lies 0.37 eV above the conduction-band bottom, and the electron gains up to 0.12 eV by exchange with itself.", "A shallow level's depth isn't the hybrid's own, since the model takes the mass and permittivity that the study in r²SCAN used."]}, "run_times": ["HSE06 single point, with a search for lower states, in our DFT code (54 atoms): 358 s on 8 vCPUs (Intel Xeon).", "HSE06 relaxation, with a search for lower states, in our DFT code, 3 runs (54 atoms): 147 to 827 s each on 8 vCPUs (AMD EPYC, Intel Xeon).", "HSE06 band edges of the host in our DFT code (2 atoms): 31 s on 16 vCPUs (Intel Xeon).", "DD-RSH-CAM single point, with a search for lower states, in our DFT code (54 atoms): 508 s on 8 vCPUs (AMD EPYC).", "DD-RSH-CAM relaxation, with a search for lower states, in our DFT code, 3 runs (54 atoms): 325 to 816 s each on 8 vCPUs (AMD EPYC, Intel Xeon).", "DD-RSH-CAM band edges of the host in our DFT code (2 atoms): 38 s on 16 vCPUs (Intel Xeon).", "HSE06 single point of a reference in our DFT code, 2 runs (1 to 2 atoms): 19 to 53 s each on 8 vCPUs (AMD EPYC, Intel Xeon).", "r²SCAN+rVV10 single point, with a search for lower states, in our DFT code, 2 runs (54 atoms): 73 to 94 s each on 8 vCPUs (AMD EPYC, Intel Xeon).", "r²SCAN+rVV10 single point of a reference in our DFT code, 2 runs (1 to 2 atoms): 3 to 6 s each on 8 vCPUs (AMD EPYC)."]}